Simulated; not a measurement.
{"title": "Dissociative adsorption, on bare Si(100), with buckled dimers (p(2×2)): CoCp₂ dissociates at its bond to Cp", "sort": "dissociative adsorption", "process": "Steps of this sort occur in chemical vapour and atomic layer deposition. These molecules and this surface are one of many combinations that were calculated for comparison, and need not be a working process.", "equation": "CoCp₂ → Co(C₅H₅)* + C₅H₅*", "notation": "A star marks what is bound to the surface. Cp is cyclopentadienyl.", "surface": "bare Si(100), with buckled dimers (p(2×2))", "molecules": ["CoCp₂, bis(cyclopentadienyl)cobalt"], "series": [{"series": "on several surfaces: CoCp₂ dissociates at its bond to Cp", "what_changes": "the surface", "here": "bare Si(100), with buckled dimers (p(2×2))"}, {"series": "on bare Si(100), with buckled dimers (p(2×2)): M(C₅H₅)₂ dissociates at its bond to Cp", "what_changes": "the central atom M", "here": "Co"}], "method": {"slab": "The slab was cut from the bulk crystal, with 7 atomic layers and an H-capped back. The lowest 2 layers and their H are held. The cell has r²SCAN+rVV10's own lattice constants. The p(2×2) buckling stands in for the real face's closely related c(4×2). For this record DFT relaxed all but the 32 held atoms of the slab's 72 (Si₅₆H₁₆), in a periodic cell of 10.87 by 10.87 Å at 90° (1.18 nm²) that is 27.5 Å high.", "dft": "Plane-wave PAW DFT in our DFT code, with a cutoff of 510 eV (around which the plane waves fade out), a 2×2 mesh of k-points shifted from Γ by 0.5 and 0.5 of a step, Gaussian smearing of 0.01 eV and a dipole correction. Each gas is one molecule in a box, at the same cutoff. Structures were converged on r²SCAN+rVV10's own forces, to 0.03 eV/Å unless a doubt says otherwise, by our optimiser, in which a learned potential only chooses the next point. Each energy is then a single point with a search for lower electronic states, magnetic ones included. The values in HSE06-D3(BJ), rev-vdW-DF2 and RPBE are such single points on r²SCAN+rVV10's structures, and not those methods' own minima or saddles. RPBE has no dispersion term, so can put a state that dispersion binds, as it does a large adsorbed molecule, far too high.", "search": "Paths were searched with the potential PET-MAD (PET-MAD-S 1.6, learned from r²SCAN without spin), with D3(BJ) added. From 8 choices of reacting atoms it relaxed 218 poses with the bonds half made, tried to climb from 33 of them to saddles, and drove the bonds from 52 other starts, and found 22 paths, repeats included. The choices were of these sorts: with the molecule's Co brought to a Si atom bonded to three Si, and its C to a Si atom bonded to three Si, across the bond between those; with the molecule's Co brought to a Si atom bonded to three Si, and its C to a Si atom bonded to three Si. A second learned potential made 164 further searches for saddles and relaxed 200 poses of the adsorbed gas. 4 of the lowest paths were then tried in DFT. The record gives one that runs downhill from the gas if there is one, and otherwise the lowest, preferring those without side reactions. Each saddle has a negative curvature in DFT, and was followed down on both sides. A lower path, or another reaction altogether, may exist. Any barrier between the gas and the path's start wasn't searched for in DFT.", "zero_point_terms": "They are harmonic, from the vibrations of 17 atoms at and around the reacting bonds, with all the others held. Each is for r²SCAN+rVV10's own states, and needn't suit a method whose value is between others. None is given for a value whose free molecule isn't wholly among those atoms.", "warnings": "The optimiser's points go through the program's interface for dynamics, which can warn of a trajectory's energy whenever the search jumps to an unrelated structure. A real change of electronic state at a given structure shows against its single point, and is then listed as a doubt."}, "known_errors": ["This sort of step missed our check against measurements. Against 2 measured activation energies of water's and methanol's sticking on Si(001), with zero-point terms added, r²SCAN+rVV10 was off by 0.45 eV on average (123% of their mean size), and too low in each. On the same structures the error was 0.27 eV (74%) in HSE06-D3(BJ), 0.33 eV (92%) in rev-vdW-DF2, 0.15 eV (40%) in RPBE. An apparent activation energy of sticking is only a rough measure of the saddle's energy from the gas. No precursor was checked.", "In 97 random steps of this kind, searched with one potential, a second search with twice the tries found a path more than 0.1 eV lower, or one with no barrier, in 16, where barriers averaged 0.9 eV. Three slower ones hadn't ended, and neither search can find a mechanism that wasn't among its routes.", "On our structures, mostly of non-metals, VASP's single points repeated 133 of r²SCAN+rVV10's barriers to 0.008 eV on average (1% of their mean size), and 159 reaction energies to 0.012 eV (1%). A finer k-mesh moved such values by under 0.01 eV on average (under 1%), and by 0.17 eV at most.", "Energies are electronic ones, extrapolated to no smearing, with no zero-point, thermal or entropy terms and no spin–orbit coupling. They hold for this slab and coverage, and the slab's size wasn't varied for this case."], "doubts": ["Some of these results are doubtful; see the notes after them."], "reacting_bonds": {"site_and_mechanism": "with the molecule's Co brought to a Si atom bonded to three Si, and its C to a Si atom bonded to three Si, across the bond between those", "bonds_to_form": ["Co73–Si50", "C74–Si53"], "bonds_to_break": ["Co73–C74", "Co73–C75", "Co73–C76", "Co73–C77", "Co73–C78"], "bonds_free_to_break_or_stay": ["Si50–Si53"]}, "outcome": "Two saddles were found on the path. After that the atoms had to be dragged into the product's bonding, and fell out of it when they were let go, so the path's end is no minimum.", "values": [{"quantity": "barrier, for a part of the step", "definition": "The energy of saddle 2 less that of intermediate 1. It's the path's largest rise from a minimum to a later saddle.", "eV": {"r²SCAN+rVV10": 1.06, "HSE06-D3(BJ)": 0.85, "rev-vdW-DF2": 1.16, "RPBE": 1.22}, "agreement": "The slab's 3 methods with dispersion span 0.31 eV, or 29% of r²SCAN+rVV10's value.", "zero_point_term_to_add_eV": {"r²SCAN+rVV10": -0.08}}, {"quantity": "saddle's energy from the gas, for a part of the step", "definition": "The energy of saddle 2 less that of the reactants apart. It's negative where the saddle lies below the gas's level.", "eV": {"r²SCAN+rVV10": -1.26, "HSE06-D3(BJ)": -1.46, "rev-vdW-DF2": -0.99, "RPBE": 0.32}, "agreement": "The slab's 3 methods with dispersion agree on the sign, and span 0.47 eV, or 37% of r²SCAN+rVV10's value. RPBE, without dispersion, has the opposite sign to r²SCAN+rVV10."}, {"quantity": "adsorption energy", "definition": "The energy of intermediate 1 less that of the reactants apart. It's negative where the gas binds, before it reacts. In that state a ligand has slipped on its centre (Co73–C84, Co73–C85 and Co73–C86 parted). Only places near the reacting sites were searched.", "eV": {"r²SCAN+rVV10": -2.32, "HSE06-D3(BJ)": -2.31, "rev-vdW-DF2": -2.15, "RPBE": -0.9}, "agreement": "The slab's 3 methods with dispersion agree on the sign, and span 0.17 eV, or 7% of r²SCAN+rVV10's value. RPBE, without dispersion, has the same sign as r²SCAN+rVV10."}, {"quantity": "reaction energy to the lowest product found", "definition": "The same equation's energy, to the lowest product of a separate search over sites and conformers, which a learned potential proposed and DFT relaxed. No path to that product was calculated. This case's series take this value. Its route or site, before it relaxed: with the molecule's Co brought to a Si atom bonded to three Si, and its C to a Si atom bonded to three Si, across the bond between those. In it Si49 is bonded to Co73, Si48, Si52 and Si41; Si52 is bonded to C84, Si44, Si43 and Si49; Co73 is bonded to C77, C76, C78, C75, C74, Si56, Si49 and Si48; C84 is bonded to H89, C85, C88 and Si52; C85 is bonded to H90, C86 and C84; C86 is bonded to H91, C85 and C87; C87 is bonded to H92, C88 and C86; C88 is bonded to H93, C87 and C84.", "eV": {"r²SCAN+rVV10": -3.02, "HSE06-D3(BJ)": -2.66, "rev-vdW-DF2": -2.95, "RPBE": -1.42}, "agreement": "The slab's 3 methods with dispersion agree on the sign, and span 0.36 eV, or 12% of r²SCAN+rVV10's value. RPBE, without dispersion, has the same sign as r²SCAN+rVV10."}], "notes": ["Where two minima follow each other on the path, the saddle between them wasn't located. They can differ in conformation or in bonding.", "No rate is given, since the barrier or the vibrations that were calculated don't support one.", "HSE06-D3(BJ)'s values are less sure, since the program warned of the surface before the step, saddle 1, intermediate 1 and saddle 2 (dispersion reference change).", "In HSE06-D3(BJ) the total moment of saddle 1 and saddle 2 doesn't fit the number of electrons, since levels are partly filled over the k-points. A state with a gap may lie lower in that method."], "states": {"about": "All of these are r²SCAN+rVV10's, unless a key names another method. An atom's number is its place in the cell, and a bonded neighbour is any atom within about 1.3 times the sum of the covalent radii, which at a saddle can be a mere contact. Energies count from the surface before the step, with any arriving gas far away. An imaginary wavenumber is from DFT's curvature along a direction that the optimiser's model gave, so its size is a lower limit. Bader's charges are left out where their basins were doubtful, and on a slab with covalent bonds between like atoms, where their signs can mislead. Löwdin's are on another scale, and are too positive by the electrons that their orbitals miss, as their mean shows. Atoms' moments are Hirshfeld's. A slab's gap and edges are those of the whole thin slab at its k-points, surface states and underside included, so they aren't the material's own. Those points omit Γ, so they can overstate even the slab's gap, and serve only to compare states. Where a molecule has no bound empty level, its LUMO is a state of its box. The dipole is the whole cell's, and is positive where its positive end is on top.", "in_order": [{"state": "the surface before the step", "is": "a minimum", "lengths_Å": {"Si50–Si53": 2.34}, "bonded_neighbours_Å": {"Si50": "Si53 2.34, Si42 2.38, Si41 2.38", "Si53": "Si45 2.33, Si44 2.33, Si50 2.34"}, "loewdin_charges_e": {"Si50": -0.12, "Si53": 0.24, "mean of all atoms": 0.04}, "gap_eV": {"r²SCAN+rVV10": 0.45, "HSE06-D3(BJ)": 0.81}, "band_edges_from_the_vacuum_eV": {"r²SCAN+rVV10": {"highest_filled": -5.35, "lowest_empty": -4.9}, "HSE06-D3(BJ)": {"highest_filled": -5.51, "lowest_empty": -4.7}}, "dipole_e_Å": -0.23}, {"state": "the arriving gas", "is": "a molecule of CoC₁₀H₁₀", "lengths_Å": {"Co73–C74": 2.12, "Co73–C75": 2.06, "Co73–C76": 2.12, "Co73–C77": 2.09, "Co73–C78": 2.07}, "bonded_neighbours_Å": {"Co73": "10 C at 2.06 to 2.12", "C74": "H79 1.08, C78 1.41, C75 1.43, Co73 2.12", "C75": "H80 1.08, C74 1.43, C76 1.43, Co73 2.06", "C76": "H81 1.08, C77 1.41, C75 1.43, Co73 2.12", "C77": "H82 1.08, C76 1.41, C78 1.44, Co73 2.09", "C78": "H83 1.08, C74 1.41, C77 1.44, Co73 2.07"}, "loewdin_charges_e": {"Co73": 0.96, "C74": -0.23, "C75": -0.21, "C76": -0.23, "C77": -0.22, "C78": -0.21, "mean of all atoms": 0.04}, "moments_muB": {"molecule": 1.0, "Co73": 0.81}, "homo_lumo_gap_eV": {"r²SCAN+rVV10": 0.87, "HSE06-D3(BJ)": 2.43}}, {"state": "the path's start", "is": "a minimum", "energy_eV": -1.91, "lengths_Å": {"Co73–Si50": 3.59, "C74–Si53": 2.55, "Co73–C74": 2.09, "Co73–C75": 2.07, "Co73–C76": 2.1, "Co73–C77": 2.1, "Co73–C78": 2.07, "Si50–Si53": 2.35}, "other_bonds_since_the_reactants": "Si50–C84 and Si53–Co73 formed, and Co73–C84 parted"}, {"state": "saddle 1", "is": "a saddle", "energy_eV": -1.87, "lengths_Å": {"Co73–Si50": 3.59, "C74–Si53": 2.56, "Co73–C74": 2.07, "Co73–C75": 2.09, "Co73–C76": 2.11, "Co73–C77": 2.12, "Co73–C78": 2.08, "Si50–Si53": 2.35}, "angles_deg": {"C74–Co73–Si50": 109, "C75–Co73–Si50": 124, "C76–Co73–Si50": 159, "C77–Co73–Si50": 159, "C78–Co73–Si50": 124, "Si53–Si50–Co73": 43, "Co73–C74–Si53": 64, "Si50–Si53–C74": 145}, "imaginary_wavenumber_per_cm": 363, "bonded_neighbours_Å": {"Si50": "C84 1.90, Si41 2.34, Si42 2.35, Si53 2.35", "Si53": "Si50 2.35, Si44 2.35, Si45 2.36, Co73 2.47", "Co73": "9 C at 2.01 to 2.22, Si53 2.47", "C74": "H79 1.08, C75 1.43, C78 1.43, Co73 2.07", "C75": "H80 1.08, C76 1.41, C74 1.43, Co73 2.09", "C76": "H81 1.08, C75 1.41, C77 1.42, Co73 2.11", "C77": "H82 1.08, C78 1.41, C76 1.42, Co73 2.12", "C78": "H83 1.08, C77 1.41, C74 1.43, Co73 2.08"}, "loewdin_charges_e": {"Si50": 0.33, "Si53": 0.06, "Co73": 0.88, "C74": -0.16, "C75": -0.17, "C76": -0.17, "C77": -0.17, "C78": -0.17, "mean of all atoms": 0.04}, "moments_muB": {"cell": 0.52, "Co73": 0.32}, "gap_eV": {"r²SCAN+rVV10": 0.0, "HSE06-D3(BJ)": 0.0}, "dipole_e_Å": 0.95, "other_bonds_since_the_reactants": "Si50–C84 formed, and Co73–C84 parted"}, {"state": "intermediate 1", "is": "a minimum", "energy_eV": -2.32, "lengths_Å": {"Co73–Si50": 3.6, "C74–Si53": 2.87, "Co73–C74": 2.05, "Co73–C75": 2.1, "Co73–C76": 2.12, "Co73–C77": 2.15, "Co73–C78": 2.11, "Si50–Si53": 2.36}, "bonded_neighbours_Å": {"Si50": "C84 1.91, Si41 2.35, Si42 2.35, Si53 2.36", "Si53": "Co73 2.29, Si50 2.36, Si44 2.38, Si45 2.38", "Co73": "C87 2.02, C74 2.05, C75 2.10, C78 2.11, C76 2.12, C88 2.14, C77 2.15, Si53 2.29", "C74": "H79 1.08, C75 1.42, C78 1.45, Co73 2.05", "C75": "H80 1.08, C76 1.41, C74 1.42, Co73 2.10", "C76": "H81 1.08, C75 1.41, C77 1.44, Co73 2.12", "C77": "H82 1.08, C78 1.40, C76 1.44, Co73 2.15", "C78": "H83 1.08, C77 1.40, C74 1.45, Co73 2.11"}, "loewdin_charges_e": {"Si50": 0.35, "Si53": -0.05, "Co73": 0.86, "C74": -0.18, "C75": -0.21, "C76": -0.19, "C77": -0.21, "C78": -0.19, "mean of all atoms": 0.04}, "moments_muB": {"cell": 1.0, "Co73": 0.98}, "gap_eV": {"r²SCAN+rVV10": 0.59, "HSE06-D3(BJ)": 0.94}, "dipole_e_Å": 0.43, "other_bonds_since_the_reactants": "Si50–C84 and Si53–Co73 formed, and Co73–C84, Co73–C85 and Co73–C86 parted"}, {"state": "saddle 2", "is": "a saddle", "energy_eV": -1.26, "lengths_Å": {"Co73–Si50": 2.35, "C74–Si53": 2.04, "Co73–C74": 2.48, "Co73–C75": 2.35, "Co73–C76": 2.23, "Co73–C77": 2.25, "Co73–C78": 2.41, "Si50–Si53": 2.92}, "angles_deg": {"C74–Co73–Si50": 126, "C75–Co73–Si50": 146, "C76–Co73–Si50": 173, "C77–Co73–Si50": 147, "C78–Co73–Si50": 127, "Si53–Si50–Co73": 51, "Co73–C74–Si53": 61, "Si50–Si53–C74": 120}, "imaginary_wavenumber_per_cm": 276, "bonded_neighbours_Å": {"Si50": "C84 2.00, Co73 2.35, Si41 2.36, Si42 2.37, Si53 2.92", "Si53": "C74 2.04, Co73 2.32, Si44 2.34, Si45 2.35, Si50 2.92", "Co73": "C76 2.23, C77 2.25, C88 2.27, C87 2.31, C75 2.35, Si53 2.32, Si50 2.35", "C74": "H79 1.10, C75 1.47, C78 1.47, Si53 2.04", "C75": "H80 1.08, C76 1.38, C74 1.47, Co73 2.35", "C76": "H81 1.08, C75 1.38, C77 1.44, Co73 2.23", "C77": "H82 1.08, C78 1.38, C76 1.44, Co73 2.25", "C78": "H83 1.08, C77 1.38, C74 1.47"}, "loewdin_charges_e": {"Si50": 0.27, "Si53": 0.23, "Co73": 0.86, "C74": -0.28, "C75": -0.15, "C76": -0.22, "C77": -0.2, "C78": -0.16, "mean of all atoms": 0.04}, "moments_muB": {"cell": 2.0, "Co73": 1.64}, "gap_eV": {"r²SCAN+rVV10": 0.0, "HSE06-D3(BJ)": 0.0}, "dipole_e_Å": 0.6, "other_bonds_since_the_reactants": "Si50–C84 and Si53–Co73 formed, and Co73–C84, Co73–C85 and Co73–C86 parted"}, {"state": "intermediate 2", "is": "a minimum", "energy_eV": -1.7, "lengths_Å": {"Co73–Si50": 2.24, "C74–Si53": 1.97, "Co73–C74": 2.98, "Co73–C75": 2.15, "Co73–C76": 2.2, "Co73–C77": 2.99, "Co73–C78": 3.38, "Si50–Si53": 3.16}, "other_bonds_since_the_reactants": "Si50–C84, Si50–C88, Si53–Co73 and Si53–C75 formed, and Co73–C84, Co73–C85 and Co73–C86 parted"}, {"state": "the path's end", "is": "no minimum, but the point to which the atoms were dragged", "energy_eV": -1.6, "lengths_Å": {"Co73–Si50": 2.22, "C74–Si53": 1.98, "Co73–C74": 3.11, "Co73–C75": 2.37, "Co73–C76": 2.44, "Co73–C77": 3.18, "Co73–C78": 3.52, "Si50–Si53": 3.21}, "other_bonds_since_the_reactants": "Si50–C84, Si50–C88 and Si53–Co73 formed, and Co73–C84, Co73–C85 and Co73–C86 parted"}]}, "structures": {"about": "Positions in Å of the reacting groups and the atoms that hold them, with the vacuum along +z. The slab is periodic in its plane, so two bonded atoms may be printed a cell apart. The minima and saddles are r²SCAN+rVV10's.", "the path's start": "Si41 4.14 6.75 13.70; Si42 6.84 9.46 13.70; Si44 6.67 4.11 13.73; Si45 9.48 6.92 13.73; Si50 5.99 7.60 14.86; Si53 7.65 5.94 14.82; Co73 7.78 5.81 17.40; C74 9.08 4.52 16.38; C75 8.18 3.78 17.22; C76 8.40 4.17 18.56; C77 9.41 5.18 18.57; C78 9.81 5.42 17.23; H79 9.33 4.28 15.36; H80 7.45 3.06 16.87; H81 7.87 3.80 19.42; H82 9.77 5.70 19.43; H83 10.53 6.15 16.90; C84 5.93 7.66 16.75; C85 5.71 6.29 17.37; C86 6.31 6.27 18.65; C87 7.33 7.28 18.65; C88 7.30 7.88 17.37; H89 5.20 8.39 17.13; H90 4.94 5.59 17.06; H91 6.09 5.58 19.46; H92 8.01 7.51 19.46; H93 8.00 8.65 17.06", "saddle 1": "Si41 4.14 6.75 13.70; Si42 6.84 9.45 13.71; Si44 6.68 4.12 13.75; Si45 9.47 6.91 13.75; Si50 5.99 7.60 14.86; Si53 7.65 5.93 14.89; Co73 7.82 5.77 17.35; C74 9.11 4.46 16.39; C75 8.22 3.72 17.22; C76 8.43 4.14 18.56; C77 9.44 5.14 18.56; C78 9.86 5.36 17.22; H79 9.34 4.24 15.36; H80 7.50 2.99 16.89; H81 7.90 3.78 19.42; H82 9.81 5.68 19.42; H83 10.59 6.08 16.88; C84 5.92 7.67 16.76; C85 5.68 6.31 17.39; C86 6.34 6.25 18.62; C87 7.36 7.27 18.62; C88 7.28 7.92 17.38; H89 5.19 8.40 17.13; H90 4.89 5.63 17.10; H91 6.14 5.56 19.43; H92 8.06 7.48 19.41; H93 7.96 8.71 17.07", "saddle 2": "Si41 4.17 6.74 13.68; Si42 6.85 9.41 13.72; Si44 6.68 4.10 13.73; Si45 9.48 6.94 13.74; Si50 5.75 7.80 15.06; Si53 7.82 5.76 14.92; Co73 6.64 6.46 16.78; C74 8.66 5.04 16.63; C75 7.57 4.39 17.37; C76 7.24 5.15 18.48; C77 8.09 6.31 18.49; C78 8.95 6.25 17.41; H79 9.49 4.41 16.26; H80 7.11 3.45 17.08; H81 6.48 4.90 19.20; H82 8.07 7.10 19.24; H83 9.72 6.97 17.17; C84 4.74 8.86 16.42; C85 3.54 8.11 16.74; C86 3.79 7.24 17.77; C87 5.13 7.44 18.23; C88 5.74 8.43 17.44; H89 4.69 9.90 16.10; H90 2.62 8.18 16.17; H91 3.11 6.50 18.16; H92 5.54 7.04 19.14; H93 6.64 8.99 17.67"}, "notes_on_the_results": {"doubts": ["Off the path, the search met a minimum at -1.95 eV in r²SCAN+rVV10, in which bonds have already changed (Co73–C78 parted). So there may be an easier way, and no value counts from it.", "The program warned of the lowest product in HSE06-D3(BJ) (dispersion reference change).", "In the path's start, saddle 1 and saddle 2 the total moment doesn't fit the number of electrons, since levels are partly filled. That is no true spin state of one reacting site."]}, "run_times": ["search for the step's paths with the learned potential PET-MAD and D3(BJ) (93 atoms): 7,274 s on 16 vCPUs (Intel Xeon).", "first guesses at the step's saddles with the learned potential PET-MAD and D3(BJ) (93 atoms): 359 s on 16 vCPUs (AMD EPYC).", "searches for saddles and their ends with a learned potential, and not DFT, 3 runs (93 atoms): 59 to 658 s each on one shared H100.", "turning groups about their bonds, with no energies: 3 s on 4 vCPUs (AMD EPYC).", "relaxations with a learned potential, and not DFT, 2 runs (93 atoms): 26 to 62 s each on one shared H100.", "checks of the proposed structures with the learned potential PET-MAD and D3(BJ), 2 runs (93 atoms): 14 to 320 s each on 8 vCPUs (Intel Xeon).", "r²SCAN+rVV10 relaxation in our DFT code, with the learned potential PET-MAD choosing the steps, 9 runs (72 to 93 atoms): 38 to 1,114 s each on 16 vCPUs (AMD EPYC, Intel Xeon).", "r²SCAN+rVV10 single point in our DFT code, with a search for lower electronic states, 15 runs (72 to 93 atoms): 53 to 636 s each on 16 vCPUs (AMD EPYC, AMD EPYC 9755, Intel Xeon, Intel Xeon 6975P-C).", "r²SCAN+rVV10 relaxation of a molecule in our DFT code, with the learned potential PET-MAD choosing the steps (21 atoms): 68 s on 16 vCPUs (AMD EPYC).", "r²SCAN+rVV10 single point of a molecule in our DFT code, with a search for lower electronic states (21 atoms): 27 s on 16 vCPUs (AMD EPYC).", "r²SCAN+rVV10 search for saddles and their ends in our DFT code, with the learned potential PET-MAD choosing the steps, 3 runs (93 atoms): 9,098 to 35,888 s each on 16 vCPUs (Intel Xeon).", "search for the lowest product with the learned potential PET-MAD and D3(BJ) (93 atoms): 282 s on 16 vCPUs (Intel Xeon).", "rev-vdW-DF2 single point in our DFT code, with a search for lower electronic states, 2 runs (72 to 93 atoms): 59 to 194 s each on 16 vCPUs (AMD EPYC, Intel Xeon 6975P-C).", "RPBE single point in our DFT code, with a search for lower electronic states, 2 runs (72 to 93 atoms): 63 to 131 s each on 16 vCPUs (Intel Xeon, Intel Xeon 6975P-C).", "HSE06-D3(BJ) single point in our DFT code, with a search for lower electronic states (93 atoms): 22 s on one H100.", "rev-vdW-DF2 single point of a molecule in our DFT code, with a search for lower electronic states (21 atoms): 26 s on 16 vCPUs (AMD EPYC).", "RPBE single point of a molecule in our DFT code, with a search for lower electronic states (21 atoms): 19 s on 16 vCPUs (AMD EPYC).", "HSE06-D3(BJ) single point of a molecule in our DFT code, with a search for lower electronic states (21 atoms): 13 s on one H200.", "HSE06-D3(BJ) single point in our DFT code, with a search for lower electronic states (72 atoms): 13 s on one H200.", "rev-vdW-DF2 single points on 4 structures in our DFT code, with a search for lower electronic states (93 atoms): 1,042 s on 16 vCPUs (Intel Xeon).", "RPBE single points on 4 structures in our DFT code, with a search for lower electronic states (93 atoms): 666 s on 16 vCPUs (Intel Xeon).", "HSE06-D3(BJ) single points on 4 structures in our DFT code, with a search for lower electronic states (93 atoms): 110 s on one H100.", "r²SCAN+rVV10 force constants by finite differences in our DFT code, 6 runs (21 to 93 atoms): 302 to 3,315 s each on 16 vCPUs (AMD EPYC, AMD EPYC 9755, Intel Xeon)."]}